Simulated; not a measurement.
{"title": "A matched pair for the selective deposition of HfO₂: Hf(NMe₂)₄, with BuPO₃H₂ as the inhibitor, on Cu(111) and on SiO₂", "precursor": "Hf(NMe₂)₄ [tetrakis(dimethylamido)hafnium]", "inhibitor": "BuPO₃H₂ [butylphosphonic acid]", "co-reactant": "H₂O [water]", "series": ["Selective deposition: each precursor, after BuPO₃H₂ [butylphosphonic acid], on two surfaces. The first is bare Cu(111), and the second is amorphous SiO₂ with 4.1 OH per nm²", "Selective deposition: Hf(NMe₂)₄ [tetrakis(dimethylamido)hafnium], after each inhibitor, on two surfaces. The first is bare Cu(111), and the second is amorphous SiO₂ with 4.1 OH per nm²"], "method": "Plane-wave PAW DFT, on periodic slabs. Learned potentials quenched any glass and proposed the poses and paths, and r²SCAN+rVV10 refined the lowest, so it gives the structures, bond lengths and charges. The other functionals' energies are single points on those structures, with hybrids only where the slab has a gap. A lower pose or path may exist, and only a few sorts of first reaction were searched. On a layer those were up to three sorts at what is left of the surface, and one attack on the inhibitor.", "known_errors": "Such calculations failed our test of whether they predict a measured selectivity. A kinetic rule, which we fixed beforehand, turned their energies into a call of growth on one surface, on the other, or with no selectivity. It was right for 22 of 50 published cases (44%), where always saying “no selectivity” is right for 25. Of the 25 selective cases it got 6 and had 3 backwards, and it called 9 of the other 25 selective. Where all the functionals agreed it was right for 19 of 38. On 24 further cases it got 11, as does that same guess. This tests the slabs, the energies and that rule together, and says nothing of any one energy's accuracy. The simpler comparisons of rates that are given here weren't tested themselves, and neither they nor the methods' agreement should be read as a forecast of whether or where a film grows. Each surface is one small, ideal patch, which is taken to stay as it is. A rate is that of the most reactive site that was found, however scarce, so a face with few such sites can seem as reactive as one with many. Steps, grain boundaries, dirt, later reactions, the precursor's decomposition in the gas and the growth of nuclei are left out, so a ratio of first steps' rates isn't a film's selectivity. This method's transition states missed our check against measurements: r²SCAN+rVV10 put 18 of 19, mostly of small molecules on silicon and metals, lower against the gas than experiments do, and was off by 0.38 eV on average (76% of their mean size, or 3.7 decades in a rate at 250 °C), and rev-vdW-DF2 by 0.30 eV (59%). A second check judged r²SCAN+rVV10's mean errors by pass marks that we fixed beforehand. Its measurements are mostly of small molecules, and its desorptions mostly of weakly bound ones, near 200 K. The 55 free-energy barriers to desorption from metals were 22% off, mostly too high, which passes, but is no better than guessing one value for all (rev-vdW-DF2 was 30% off, mostly too low, and misses). Without Au and Ag r²SCAN+rVV10's error is 32%, which would miss. The 31 on bare oxides and graphite were 18% off, which passes (rev-vdW-DF2 was 29% off, and misses). The 20 prefactors of desorption were 1.5 decades off, mostly too high, which only just passes, but is no better than guessing one value for all. The 16 free-energy barriers to a first reaction on metals were 26% off, mostly too low, which misses (rev-vdW-DF2 was 26% off, mostly too low, and misses). The 14 free-energy barriers to a layer's decomposition on metals were 51% off, mostly too high, which misses, and is no better than guessing one value for all (rev-vdW-DF2 was 50% off, and misses). The worst was four times too high, in a perfect layer that left its fragments no free site, and 3 more layers gave no value. The 10 chances that a precursor reacts at a collision were 4.2 decades off, too high in 8, which misses, and is no better than guessing one value for all (rev-vdW-DF2 was 4.0 decades off, too high in 8, and misses). About half of those references are our estimates from the dose that saturates a face, whereas the calculation is for its best site. The 12 chances that H₂ or CH₄ reacts at a collision with a metal were 1.6 decades off, too high in 12, which passes (rev-vdW-DF2 was 1.0 decades off, too high in 10, and passes). The 43 full layers' densities were 27% off, which misses. On metals the outcome was right for 42 of 43 molecules that react on heating, and 18 of 27 that leave whole, which misses. Another 5 of its slowest cases hadn't ended. No rate was checked for a precursor of Mo, Ru or Hf, on a native oxide, or for any precursor on a layer. The SiO₂ slab isn't in its lowest form. The values here count from the slab as it was prepared, unless they say otherwise.", "definitions": "Energies are electronic ones, in eV, with no zero-point term. A binding energy, a top and a reaction energy count from the surface and the molecule apart, and are negative where they lie lower. A reaction's top is its highest saddle, or what stands in for one, and its products may lie higher still. Its barrier is that top above the whole molecule's bound state, as it's given. No barrier was searched between that state and the gas or a path's start, so the desorption barrier is taken as the binding's size. A reaction's values are those of the site where its path was followed, and its product may lie lower at another. A table of the fastest reaction's rates takes each method's own fastest at each temperature. But on a layer each reaction's way in from the gas was followed too, and gives the top where it's the harder step. A layer's loss counts from the intact layer, with any co-reactant apart. It's that of one of the better-held molecules, so a weaker one may go sooner, and the last ones later. A method that has no value for it is given r²SCAN+rVV10's in the fates. Those and the uptakes are a freshly dosed layer's, before any co-reactant. A star marks what is bound to the surface, and ·H a molecule or ligand that has taken up a hydrogen.", "rates": {"about": "Rates are by transition-state theory, from each named method's energies on r²SCAN+rVV10's structures, with a value for each temperature. The spread is the range of the methods' logarithms. rev-vdW-DF2 and optB88-vdW are close kin, so their agreement shows little. Gases are ideal, with their translation, rigid rotation, symmetry number and spin. Calculated vibrations are r²SCAN+rVV10's harmonic ones, of the whole molecule and of the surface's light atoms that it engages. A small imaginary one counts as real, and any under 50 cm⁻¹ is raised to that. Estimated vibrations come from a rule of ours, which turns a gas's rigid motions into soft vibrations and is fitted to calculated ones, so their prefactors are only typical ones. On 919 calculated states, most of them outside that fit, it misses the free energy's thermal part by 12% on average (about 13-fold in a rate at 280 °C), and by far more with bulky ligands, so it's shifted to match a like calculated state where there is one. For a bulky precursor that is bonded or reacting on an insulator's layer, that shift instead comes from fits of ours to how tightly its structure is held, made on about 4,000 calculated states. With each face left out in turn, they miss those states' thermal part by 5% on average (about threefold in a rate at 250 °C). They're less sure in the most crowded states, and at a top that is no saddle. On a conductor's layer the same fits are used, and are less sure, since they were made on insulators. They're corrected there by half of their mean miss on the clean face, for that precursor or else for others. Every site is taken to cover 0.2 nm², to match the calculated one, to ignore its neighbours and to trap each molecule that strikes it while it's empty. Desorption follows from that by detailed balance. “At once” marks a constant over kT/h, about 10¹³ s⁻¹, where this theory fails and no spread is given. A reaction's rate is how fast an unreacted site is converted for good, if that were its only reaction. A product can fall back until its by-product leaves, or until a further step uses it up, which is assumed to take a second. Only the time that a site spends unreacted is counted, so a rate can exceed that step's. A reaction with no barrier, whose product lies below the bound molecule, is taken straight from the gas, with no wait as that molecule, so its rate is an upper limit. A layer's group that leaves as a molecule counts as lost only once it's in the gas. An H atom that splits off an arriving molecule on a metal is assumed not to return. The rate includes the wait for a molecule, so it can't exceed the collisions, and methods that all reach that limit may still differ on the barrier. Tunnelling, other conformers and a weakly bound molecule's free gliding are left out, so the spread isn't the whole error. These are single steps on an ideal face, and not rates of growth.", "celsius": [150, 250, 350], "pressures_Pa": {"precursor": 10, "inhibitor": 100, "co-reactant": 100}}, "surfaces": {"Cu(111)": {"is": "bare Cu(111)", "work_function_eV": {"r²SCAN+rVV10": 4.94}}, "SiO₂": {"is": "amorphous SiO₂ with 4.1 OH per nm²", "note": "This is one patch of 1.5 nm² of one glass, whose sites differ from each other and from other patches'. It has strained small rings, and hollows about 5 Å deep.", "slab's_band_edges_from_the_vacuum_eV": {"r²SCAN+rVV10": {"highest_filled": -8.15, "lowest_empty": -1.93}, "HSE06-D3(BJ)": {"highest_filled": -9.09, "lowest_empty": -1.75}}}}, "precursor_on_the_clean_surfaces": {"Cu(111)": "It isn't given here.", "SiO₂": "It isn't given here."}, "inhibitor_on_the_clean_surfaces": {"Cu(111)": {"cell": "1.48 nm², 108 atoms before the gas, 3×3 k-points and 540 eV", "whole_molecule": {"held_by": "1 bond between its O and the face's Cu", "shortest_distances_Å": {"its O to the face's Cu": 2.03}, "bader_charge_of_the_bound_molecule_e": -0.06, "binding_energy_eV": {"r²SCAN+rVV10": -1.35, "rev-vdW-DF2": -1.03, "optB88-vdW": -1.18, "spread": "0.32 eV (24%)"}, "vibrations": "calculated", "desorption": {"log10_prefactor_per_second_at_250_C": 18.6, "log10_rate_constant_per_second": {"r²SCAN+rVV10": [3.2, 6.1, 8.1], "rev-vdW-DF2": [7.0, 9.2, 10.7], "optB88-vdW": [5.2, 7.8, 9.5], "spread": [3.8, 3.1, 2.6]}}}, "fastest_reaction_by_r²SCAN+rVV10_at_250_C": {"equation": "BuPO₃H₂ → O₂P(OH)Bu* + H*, by O–H scission", "doubts": ["Some of these results are doubtful; see the notes after them."], "sort": "scission of its O–H bond", "lengths_at_its_top_Å": {"O–H, parting": 1.41}, "bader_charge_of_the_gas's_atoms_at_its_end_e": -0.98, "reaction_energy_eV": {"r²SCAN+rVV10": -1.81, "rev-vdW-DF2": -1.18, "optB88-vdW": -1.32, "spread": "0.63 eV (35%)"}, "vibrations": "calculated", "log10_prefactor_per_second_at_250_C": 13.1, "notes_on_the_results": {"doubts": ["By r²SCAN+rVV10 at 250 °C its H could return within a second, so its rate holds only if that H is carried off.", "Its reaction energy is that of a lower form of the product, to which no way was calculated."]}}, "other_reactions": [{"equation": "BuPO₃H₂ → C₄H₁₀O₃P* + H*, by C–H scission", "doubts": ["Some of these results are doubtful; see the notes after them."], "r²SCAN+rVV10": {"reaction_energy_eV": -0.74}, "notes_on_the_results": {"doubts": ["Its reaction energy is that of a lower form of the product, to which no way was calculated."]}}]}, "SiO₂": {"cell": "1.45 nm², 101 atoms before the gas, 1×1 k-points and 540 eV", "whole_molecule": {"held_by": "2 hydrogen bonds between its O and the face's H and 2 hydrogen bonds between its H and the face's O", "shortest_distances_Å": {"its O to the face's H": 1.61, "its H to the face's O": 1.77}, "bader_charge_of_the_bound_molecule_e": 0.02, "binding_energy_eV": {"r²SCAN+rVV10": -1.62, "rev-vdW-DF2": -1.52, "optB88-vdW": -1.73, "HSE06-D3(BJ)": -1.7, "ωB97M-V": -1.57, "spread": "0.21 eV (13%)"}, "vibrations": "calculated", "desorption": {"log10_prefactor_per_second_at_250_C": 20.7, "log10_rate_constant_per_second": {"r²SCAN+rVV10": [2.3, 5.8, 8.2], "rev-vdW-DF2": [3.5, 6.8, 9.0], "optB88-vdW": [1.0, 4.8, 7.3], "HSE06-D3(BJ)": [1.3, 5.0, 7.5], "ωB97M-V": [2.9, 6.3, 8.6], "spread": [2.5, 2.0, 1.7]}}}, "fastest_reaction_by_r²SCAN+rVV10_at_250_C": {"equation": "OH* + BuPO₃H₂ → O₂P(OH)Bu* + H₂O", "sort": "condensation of its O–H with the face's O–H group", "lengths_at_its_top_Å": {"O–H, parting": 1.57, "Si–O, parting": 2.0, "H–O, forming": 1.0, "Si–O, forming": 1.71}, "reaction_energy_with_the_by_product_in_the_gas_eV": {"r²SCAN+rVV10": -0.85, "rev-vdW-DF2": -0.8, "optB88-vdW": -0.96, "HSE06-D3(BJ)": -0.97, "ωB97M-V": -0.88, "spread": "0.17 eV (20%)"}, "the_same_with_the_product_settled_to_a_lower_form_which_the_rates_do_not_use_eV": {"r²SCAN+rVV10": -1.06, "rev-vdW-DF2": -1.01, "optB88-vdW": -1.19, "HSE06-D3(BJ)": -1.18, "ωB97M-V": -1.04, "spread": "0.18 eV (17%)"}, "desorption_barrier_of_the_by_product_eV": {"r²SCAN+rVV10": 0.46, "rev-vdW-DF2": 0.36, "optB88-vdW": 0.41, "HSE06-D3(BJ)": 0.38, "ωB97M-V": 0.41, "spread": "0.10 eV (22%)"}, "vibrations": "calculated", "log10_prefactor_per_second_at_250_C": 12.1}, "other_reactions": [{"equation": "BuPO₃H₂ → O₂P(OH)Bu* + H*, by O–H scission, opening one of the face's Si–O bonds", "doubts": ["Some of these results are doubtful; see the notes after them."], "r²SCAN+rVV10": {"reaction_energy_eV": -1.45}, "notes_on_the_results": {"doubts": ["At 250 °C its product mostly falls back.", "Its top has no imaginary vibration among the atoms that were moved, so it's very flat, or needs more of the face to move.", "Its reaction energy is that of a lower form of the product, to which no way was calculated."]}}]}}, "inhibitor_layers": {"Cu(111)": {"form": "a layer of PC₄H₁₀O₃ from BuPO₃H₂, held by O–Cu bonds (BuPO₃H₂ → PC₄H₁₀O₃* + ½ H₂)", "molecules_in_the_cell": 8, "molecules_per_nm2": 5.4, "height_Å": 8.6, "bonds_to_the_face": {"O–Cu": {"for_each_molecule": 2.2, "mean_Å": 2.08}}, "share_of_the_face_hidden_from_above": 1.0, "widest_opening_from_above_Å": 0.0, "widest_opening_with_one_missing_Å": 1.6, "energy_of_adding_the_first_eV": {"r²SCAN+rVV10": -1.5, "rev-vdW-DF2": -1.01, "optB88-vdW": -1.19, "spread": "0.49 eV (33%)"}, "loss_by_heat": {"equation": "C₄H₁₀O₃P* → C₄H₁₀O₂P* + O*", "doubts": ["An acid's layer on a metal may also decompose by C–H scission, which wasn't searched, and so may go far sooner than this.", "Some of these results are doubtful; see the notes after them."], "reaction_energy_eV": {"r²SCAN+rVV10": 2.04, "rev-vdW-DF2": 2.04, "optB88-vdW": 2.11, "spread": "0.07 eV (3%)"}, "vibrations": "calculated and estimated", "notes_on_the_results": {"doubts": ["By r²SCAN+rVV10 at 250 °C its product mostly falls back, so its rate of crossing is an upper limit on its decomposing by this path.", "In C₄H₁₀O₃P* → C₄H₁₀O₂P* + O* nothing was followed to the gas. Its products lie where the path ended, which may be far above their lowest places. So the molecule may decompose nearly as fast as it crosses that top.", "At the top of C₄H₁₀O₃P* → C₄H₉* + HO₃P* one of the face's Cu atoms is pulled 2.8 Å out of it. The top's energy includes that, so it isn't the reaction's on a flat face."]}}, "loss_by_H₂O": {"equation": "C₄H₁₀O₃P* + H₂O → BuPO₃H₂ + OH*", "doubts": ["Some of these results are doubtful; see the notes after them."], "note": "In r²SCAN+rVV10 its top is crossed far faster than this, and the rate is set by the escape of what leaves.", "reaction_energy_with_the_by_product_adsorbed_eV": {"r²SCAN+rVV10": 0.1, "rev-vdW-DF2": 0.28, "optB88-vdW": 0.27, "spread": "0.18 eV (180%)"}, "vibrations": "calculated", "notes_on_the_results": {"doubts": ["This is of H₂O's binding. The face has rearranged under the bound molecule, in that 2 of its Cu–O bonds parted. The binding includes that, and no barrier to it was searched for.", "The layer is crowded, in that its weakest molecule gains 0.6 eV less than a lone one in r²SCAN+rVV10. Any one molecule's loss can relieve that, so a fast loss may only thin the layer."]}}}, "SiO₂": {"form": "a layer of PC₄H₁₀O₃ from BuPO₃H₂, held by O–Si bonds, in place of some of the face's OH (BuPO₃H₂ + OH* → PC₄H₁₀O₃* + H₂O)", "molecules_in_the_cell": 5, "molecules_per_nm2": 3.4, "height_Å": 6.0, "bonds_to_the_face": {"O–Si": {"for_each_molecule": 1.0, "mean_Å": 1.62}}, "hydrogen_bonds": {"the face's O–H to its O": {"for_each_molecule": 0.2, "mean_Å": 1.59}, "its O–H to the face's O": {"for_each_molecule": 0.2, "mean_Å": 1.89}}, "share_of_the_face_hidden_from_above": 0.88, "widest_opening_from_above_Å": 2.2, "widest_opening_with_one_missing_Å": 2.9, "face's_protons_left_in_the_cell": {"O–H": 1}, "energy_of_adding_the_first_eV": {"r²SCAN+rVV10": -1.03, "rev-vdW-DF2": -1.0, "optB88-vdW": -1.17, "HSE06-D3(BJ)": -1.16, "ωB97M-V": -1.01, "spread": "0.17 eV (17%)"}, "loss_by_heat": {"equation": "C₄H₁₀O₃P* + H* → BuPO₃H₂", "doubts": ["Some of these results are doubtful; see the notes after them."], "note": "In r²SCAN+rVV10 its top is crossed far faster than this, and the rate is set by the escape of what leaves.", "reaction_energy_with_the_by_product_in_the_gas_eV": {"r²SCAN+rVV10": 3.76, "rev-vdW-DF2": 3.46, "optB88-vdW": 3.73, "HSE06-D3(BJ)": 3.72, "ωB97M-V": 3.72, "spread": "0.30 eV (8%)"}, "vibrations": "calculated", "notes_on_the_results": {"doubts": ["The layer is crowded, in that its weakest molecule gains 0.4 eV less than a lone one in r²SCAN+rVV10. Any one molecule's loss can relieve that, so a fast loss may only thin the layer.", "At the end of the path of C₄H₁₀O₃P* + H* → BuPO₃H₂, what should leave has given a proton away, and is still bonded to the face's Si. So that state isn't the equation's products, and no energy is given for those on the surface."]}}, "loss_by_H₂O": {"equation": "C₄H₁₀O₃P* + H₂O → BuPO₃H₂ + OH*", "doubts": ["Some of these results are doubtful; see the notes after them."], "vibrations": "calculated", "notes_on_the_results": {"doubts": ["One of its bonds parts where no saddle was located, so its saddle is that of another stage.", "The layer is crowded, in that its weakest molecule gains 0.4 eV less than a lone one in r²SCAN+rVV10. Any one molecule's loss can relieve that, so a fast loss may only thin the layer."]}}}}, "precursor_on_a_full_layer": {"Cu(111)": {"cell": "1.48 nm², with 252 atoms in the slab and its layer, 2×2 k-points and a cutoff of 540 eV", "whole_molecule": {"held_by": "no bond or hydrogen bond, going by distances", "shortest_distances_Å": {"its N to an inhibitor's H": 2.57}, "height_of_its_Hf_above_the_undisturbed_layer's_highest_heavy_atom_Å": 4.0, "bader_charge_of_the_bound_molecule_e": 0.01, "binding_energy_eV": {"r²SCAN+rVV10": -0.54, "rev-vdW-DF2": -0.48, "optB88-vdW": -0.75, "spread": "0.27 eV (50%)"}, "vibrations": "estimated", "desorption": {"log10_rate_constant_per_second": {"r²SCAN+rVV10": ["at once", "at once", "at once"], "rev-vdW-DF2": ["at once", "at once", "at once"], "optB88-vdW": [11.5, 13.0, "at once"]}}}}, "SiO₂": {"cell": "1.45 nm², with 181 atoms in the slab and its layer, 1×1 k-points and a cutoff of 540 eV", "whole_molecule": {"held_by": "no bond or hydrogen bond, going by distances", "shortest_distances_Å": {"its H to an inhibitor's O": 2.46}, "height_of_its_Hf_above_the_undisturbed_layer's_highest_heavy_atom_Å": 0.3, "bader_charge_of_the_bound_molecule_e": 0.02, "binding_energy_eV": {"r²SCAN+rVV10": -0.79, "rev-vdW-DF2": -0.71, "optB88-vdW": -1.11, "HSE06-D3(BJ)": -0.83, "ωB97M-V": -0.9, "spread": "0.40 eV (51%)"}, "vibrations": "estimated", "desorption": {"log10_rate_constant_per_second": {"r²SCAN+rVV10": [12.3, "at once", "at once"], "rev-vdW-DF2": ["at once", "at once", "at once"], "optB88-vdW": [8.5, 10.6, 11.9], "HSE06-D3(BJ)": [11.9, "at once", "at once"], "ωB97M-V": [11.1, 12.6, "at once"]}}}}}, "precursor_on_a_layer_with_one_molecule_missing": {"Cu(111)": {"cell": "1.48 nm², with 234 atoms in the slab and its layer, 2×2 k-points and a cutoff of 540 eV", "whole_molecule": {"held_by": "no bond or hydrogen bond, going by distances", "shortest_distances_Å": {"its Hf to an inhibitor's H": 3.19}, "height_of_its_Hf_above_the_undisturbed_layer's_highest_heavy_atom_Å": 3.6, "bader_charge_of_the_bound_molecule_e": 0.02, "binding_energy_eV": {"r²SCAN+rVV10": -0.55, "rev-vdW-DF2": -0.46, "optB88-vdW": -0.74, "spread": "0.28 eV (51%)"}, "vibrations": "estimated", "desorption": {"log10_rate_constant_per_second": {"r²SCAN+rVV10": ["at once", "at once", "at once"], "rev-vdW-DF2": ["at once", "at once", "at once"], "optB88-vdW": [11.6, 13.0, "at once"]}}}, "fastest_reaction_by_r²SCAN+rVV10_at_250_C": {"equation": "[C₄H₉O₃P]H* + Hf(NMe₂)₄ → [C₄H₉O₃P]Hf(NMe₂)₃* + HNMe₂, where the inhibitor's group is in square brackets", "sort": "an attack at the inhibitor's own O–H", "lengths_at_its_top_Å": {"O–H, parting": 1.82, "H–N, forming": 1.04, "Hf–O, forming": 2.8}, "reaction_energy_with_the_by_product_in_the_gas_eV": {"r²SCAN+rVV10": 0.03, "rev-vdW-DF2": 0.53, "optB88-vdW": 0.13, "spread": "0.50 eV"}, "desorption_barrier_of_the_by_product_eV": "The products lie under 0.1 eV higher apart than where the path ended, which may be a strained state.", "vibrations": "estimated", "log10_prefactor_per_second_at_250_C": 7.8, "notes_on_the_results": {"doubts": ["The search met a form of the layer that lies 0.76 eV below the one that it was given, and its energies count from that."]}}, "notes_on_the_results": {"doubts": ["The search met a form of the layer that lies 0.76 eV below the one that it was given, and its energies count from that."]}}, "SiO₂": {"cell": "1.45 nm², with 165 atoms in the slab and its layer, 1×1 k-points and a cutoff of 540 eV", "whole_molecule": {"held_by": "bonding of its Hf to an inhibitor's O", "shortest_distances_Å": {"its Hf to an inhibitor's O": 2.29}, "height_of_its_Hf_above_the_undisturbed_layer's_highest_heavy_atom_Å": -2.2, "bader_charge_of_the_bound_molecule_e": 0.01, "binding_energy_eV": {"r²SCAN+rVV10": -1.38, "rev-vdW-DF2": -1.25, "optB88-vdW": -1.76, "HSE06-D3(BJ)": -1.38, "ωB97M-V": -1.54, "spread": "0.51 eV (37%)"}, "vibrations": "estimated", "desorption": {"log10_prefactor_per_second_at_250_C": 21.4, "log10_rate_constant_per_second": {"r²SCAN+rVV10": [5.8, 8.8, 10.8], "rev-vdW-DF2": [7.5, 10.2, 12.0], "optB88-vdW": [1.3, 5.2, 7.8], "HSE06-D3(BJ)": [5.9, 8.9, 10.9], "ωB97M-V": [4.0, 7.3, 9.6], "spread": [6.2, 5.0, 4.2]}}}, "fastest_reaction_by_r²SCAN+rVV10_at_250_C": {"equation": "[C₄H₉O₃P]H* + Hf(NMe₂)₄ → [C₄H₉O₃P]Hf(NMe₂)₃* + HNMe₂, where the inhibitor's group is in square brackets", "doubts": ["Some of these results are doubtful; see the notes after them."], "sort": "an attack at the inhibitor's own O–H", "reaction_energy_with_the_by_product_in_the_gas_eV": {"r²SCAN+rVV10": -2.08, "rev-vdW-DF2": -1.88, "optB88-vdW": -2.28, "HSE06-D3(BJ)": -2.14, "ωB97M-V": -2.25, "spread": "0.40 eV (19%)"}, "desorption_barrier_of_the_by_product_eV": {"r²SCAN+rVV10": 0.99, "rev-vdW-DF2": 0.81, "optB88-vdW": 1.02, "HSE06-D3(BJ)": 0.79, "ωB97M-V": 1.1, "spread": "0.31 eV (31%)"}, "vibrations": "estimated", "notes_on_the_results": {"doubts": ["No barrier was found on the path to its product, so its rate is an upper limit.", "That nothing hinders its way from the gas is the learned potential's finding alone.", "Its product's acid group has another O that could also bond to the Hf. That chelate wasn't searched for, and may be lower."]}}, "other_reactions": [{"equation": "O–H* + Hf(NMe₂)₄ → O–Hf(NMe₂)₃* + HNMe₂", "doubts": ["Its way in between the inhibitors wasn't followed all the way from the gas, and may have a higher point.", "Some of these results are doubtful; see the notes after them."], "r²SCAN+rVV10": {"reaction_energy_with_the_by_product_in_the_gas_eV": -1.01}, "notes_on_the_results": {"doubts": ["Its saddle wasn't followed down to the reactants and the products."]}}]}}, "comparison": {"about": "These are calculated steps on ideal slabs, and no forecast of whether or where a film grows, even where the methods agree. A rule that we built on such steps called 22 of 50 published cases of selective deposition rightly (44%), where always saying “no selectivity” gets 25. What follows comes from the same states as the rates above. The precursor's uptake is how often an empty site gains it for at least a second. Where the bound molecule stays that long, every collision is assumed to count, less any that a calculated saddle before that state turns back. Otherwise it's the collisions times the chance of its likeliest reaction that leaves its central atom there. It has a range where a product can fall back or carry that atom off, or where the whole molecule, if it ignored its neighbours, would fill most sites but leaves within a second, as the further step that uses that state up takes a second or no time. Where r²SCAN+rVV10 has a by-product leave within that second, its calculated exit is the further step, and gives no range. By our own criterion the inhibitor stays where a lone molecule takes the layer's form within 100 s at 100 Pa, and then can't return to the gas within a second. A form that loses an H to a metal, or an acidic one to a bare metallic nitride's N or a metal's adsorbed O (whose hop to the metal is assumed), stays instead unless it's over 0.2 eV uphill in free energy, with that H adsorbed or gone as H₂ at 0.1 Pa, and always where we lack the H's energy. The layer is then taken to be complete, unless heat removes one of its molecules, or takes one over the top of a scission on a metal (other than a β hydrogen's), within a second, which may only thin it, and the precursor then has no rate. Nor has it where a form that wouldn't last crosses such a top, or loses one of two fragments other than H, sooner than it returns to the gas. Otherwise, where no form stays the surface is taken to be clean, though a few molecules may still break there, and where only another form does, whose layer wasn't calculated, the precursor has no rate. A layer is full by our own cut-off on what a further molecule gains, and a missing molecule's site is as it was before the inhibitor came. Further bonds, cross-links and reactions of a molecule's leftover ligands are left out, and only a few sorts of loss were searched. A form that has given off a by-product is assumed not to return, though on a hydroxylated oxide it might, by taking a neighbouring OH's proton.", "the_inhibitor's_fate": {"Cu(111)": {"note": "These leave out a possible way of decomposing, which wasn't searched.", "r²SCAN+rVV10": ["stays", "stays", "stays"], "rev-vdW-DF2": ["stays but may not fill its layer", "stays but may not fill its layer", "stays but may not fill its layer"], "optB88-vdW": ["stays", "stays", "stays but may not fill its layer"]}, "SiO₂": {"r²SCAN+rVV10": ["stays", "stays", "stays"], "rev-vdW-DF2": ["stays", "stays", "stays"], "optB88-vdW": ["stays", "stays", "stays"], "HSE06-D3(BJ)": ["stays", "stays", "stays"], "ωB97M-V": ["stays", "stays", "stays"]}}, "at_250_C": {"the inhibitor": "By r²SCAN+rVV10, on Cu(111) the inhibitor stays, and on SiO₂ it stays. On Cu(111) the layer's form lasts only if the H that it loses is carried off. On Cu(111) the layer may decompose far sooner than calculated, by a scission that wasn't searched."}}, "run_times": {"about": "Measured hours of all the calculations that this pair draws on, most of which other records share. A card is a GPU.", "programs": ["dft", "dft", "PET-MAD-S 1.6.0", "dft-python", "simple-dftd3 1.7"], "r²SCAN+rVV10": {"core_hours": 1682.77}, "rev-vdW-DF2": {"core_hours": 326.6}, "optB88-vdW": {"core_hours": 359.41}, "HSE06-D3(BJ)": {"core_hours": 2.53, "card_hours": 0.23}, "ωB97M-V": {"core_hours": 3.47, "card_hours": 0.48}, "searches, and other runs": {"core_hours": 1379.62, "card_hours": 0.23}}}